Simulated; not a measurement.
{"formula": "LaCuTa2O7Cl", "space_group": "P4/mmm", "property": "magnetic ordering temperature, exchange couplings and magnons", "method": {"name": "r²SCAN+U (U = 3 eV on Cu) fit to collinear orders' energies, with a classical Monte Carlo", "program": "The DFT code and UppASD 6.0.2", "known_error": "Our tests had too few crystals with such spins to give its error."}, "notes": ["The couplings are from the energies of collinear orders, with the relaxed crystal held. 16 runs were made, in cells of up to 48 atoms. The k-meshes have 60 to 100 points.", "The magnons are from linear spin-wave theory without anisotropy.", "Without a U, this fit gave KCuF₃ five times its measured temperature, so with spins on Cu its temperatures may be far too high.", "The Curie–Weiss temperature is much rougher than an ordering temperature, and can have the wrong sign where couplings compete.", "A coupling's neighbours are the number of such pairs that an atom of its first site has, on average.", "With the same couplings, quantum spins S would have mean-field and Curie–Weiss temperatures (S + 1)/S times as large as these classical ones.", "With a U the couplings and magnons may still be too strong. Classical spins order too low, which can hide that in the temperature.", "The values leave out spin–orbit coupling.", "The remaining notes are on the crystal's structure and ground state.", "In our tests on ten oxides and oxychlorides of divalent Cu, the gap in r²SCAN with a U missed measured ones by 0.4 eV on average, and was from 1.0 too narrow to 0.4 too wide.", "r²SCAN+U can choose the wrong magnetic order, or give one to a crystal that really has none."], "structure": {"cell": {"a": 3.867, "c": 11.772}, "sites": [["La", "1a", 0, 0, 0], ["Cu", "1d", 0.5, 0.5, 0.5], ["Ta", "2h", 0.5, 0.5, 0.1928], ["O", "1c", 0.5, 0.5, 0], ["O", "2h", 0.5, 0.5, 0.344], ["O", "4i", 0, 0.5, 0.1556], ["Cl", "1b", 0, 0, 0.5]], "relaxed_in": "r²SCAN+U (U = 3 eV on Cu)", "starting_structure": "a calculated one from the Materials Project"}, "values": {"neel_temperature_K": 37, "mean_field_temperature_K": 71, "curie_weiss_temperature_K": -84, "model_keeps_the_order": true, "magnon_bandwidth_meV": 40, "fastest_magnon_speed_km_per_s": 21, "slowest_magnon_speed_km_per_s": 11, "mean_spins_with_what_they_induce_μB": {"Cu": 1.0}, "chief_couplings": [{"pair": "Cu–Cu", "distance_Å": 3.87, "neighbours": 4, "spins": "half opposed", "J_meV": 0.87}, {"pair": "Cu–Cu", "distance_Å": 5.47, "neighbours": 4, "spins": "opposed", "J_meV": -5.31}, {"pair": "Cu–Cu", "distance_Å": 7.73, "neighbours": 4, "spins": "parallel", "J_meV": -0.85}, {"pair": "Cu–Cu", "distance_Å": 11.77, "neighbours": 2, "spins": "opposed", "J_meV": -0.24}]}, "measured": ["Measured: Curie-Weiss temperature -1.2 K.", "Measured: Néel temperature 7 K."], "ground_state": {"method": "r²SCAN+U", "program": "dft", "energy_above_hull_meV_per_atom": 52, "magnetic_order": "antiferromagnetic"}, "notes_on_the_results": {"notes": ["They are fitted to E = −Σ J e·e over pairs of unit vectors, so a positive J favours parallel spins. There are 4 couplings, out to 11.8 Å, which take in those of longer bonds. The fit misses the energies by 0.04 meV per spin, where those energies span 23 meV per spin.", "All of one atom's couplings add up to: Cu +18.3 meV. In such a sum each counts as positive where it favours this order. In the model, parallel spins lie 20 meV per spin above this order, with the structure held.", "In the model this order is stable against every small turn, so no spiral, canting or other order lies lower."]}, "run_times": {"this_property": ["r²SCAN+U single point, 16 runs (spin-polarised): from 25 s (24 atoms, 100 k-points) to 2.1 min (36 atoms, 81 k-points) on 16 vCPUs (Intel Xeon), summing to 15 min.", "UppASD, classical Heisenberg Monte Carlo temperature scan with the model's ground state and spin waves (2 spins and 14 couplings per cell, supercells of some thousands of spins): 20 s on 16 vCPUs (AMD EPYC).", "Together these used 4.1 vCPU-hours."]}}